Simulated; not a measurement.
{"formula": "K2TlTeS", "space_group": "P2_1/m", "property": "electric field gradients and quadrupole couplings", "method": {"name": "r²SCAN+rVV10", "program": "dft", "known_error": "In our tests on 74 crystals, 83 quadrupole couplings of various elements lay typically 10% from the measured ones, and within 25% four times in five, though small ones can be far off."}, "notes": ["The gradients are for atoms at rest. Vzz is the tensor's principal value of largest size. A coupling is the size of eQVzz/h, for the isotope's tabulated quadrupole moment Q (Stone, IAEA, INDC(NDS)-0833, 2021). A site's number counts its element's sites in the structure's order.", "Spin–orbit coupling is left out, which can move the gradients at and beside Tl and Te. In our tests it moved some heavy elements' by next to nothing, and Bi's in Bi₂Se₃ by over half.", "We haven't compared a gradient at Tl with measurement, so the known error doesn't cover it."], "caution": "Some of these results are doubtful; see the notes after them.", "values": {"sites": {"K1": {"Vzz_1e21_V_per_m2": 1.66, "asymmetry": 0.49, "Vzz_axis": "at 87° to its shortest bond (to S)", "isotope": "39K", "quadrupole_coupling_size_MHz": 2.42, "highest_NQR_line_MHz": 1.26}, "K2": {"Vzz_1e21_V_per_m2": 1.43, "asymmetry": 0.15, "Vzz_axis": "at 81° to its shortest bond (to S)", "isotope": "39K", "quadrupole_coupling_size_MHz": 2.08, "highest_NQR_line_MHz": 1.04}, "Tl": {"Vzz_1e21_V_per_m2": -31.8, "asymmetry": 0.84}, "Te": {"Vzz_1e21_V_per_m2": 43.0, "asymmetry": 0.52}, "S": {"Vzz_1e21_V_per_m2": 10.6, "asymmetry": 0.13, "isotope": "33S", "quadrupole_coupling_size_MHz": 17.7, "highest_NQR_line_MHz": 8.89}}}, "structure": {"cell": {"a": 7.875, "b": 5.497, "c": 7.641, "beta": 91.72}, "sites": [["K", "2e", 0.0037, 0.25, 0.2058], ["K", "2e", 0.4552, 0.25, 0.1396], ["Tl", "2e", 0.6778, 0.25, 0.5561], ["Te", "2e", 0.2765, 0.25, 0.5973], ["S", "2e", 0.7615, 0.25, 0.8833]], "relaxed_in": "r²SCAN+rVV10", "starting_structure": "a calculated one from the Alexandria database"}, "ground_state": {"method": "r²SCAN+rVV10", "program": "dft", "energy_above_hull_meV_per_atom": 28, "magnetic_order": "none"}, "notes_on_the_results": {"notes": ["At Tl, Te and S, a coarser mesh of k-points may change the gradient by up to a quarter, or by 0.04 × 10²¹ V/m² where it is small.", "Where the asymmetry is near 1, Vzz's sign and axis say little."]}, "run_times": {"this_property": ["r²SCAN+rVV10 single point with electric field gradients, 2 runs (10 atoms): 14 s (560 k-points) and 54 s (1,232 k-points) on 16 vCPUs (Intel Xeon)."]}}